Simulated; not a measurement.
{"formula": "RbSrCl3", "space_group": "Pnma", "property": "phonon spectrum", "method": {"name": "harmonic phonons by finite displacements in r²SCAN+rVV10", "program": "The DFT code for the forces and phonopy 4.13 for the interpolation, with our own scripts for the force constants and sums", "known_error": "In our tests of r²SCAN on insulators without moments, the highest optical frequency at Γ, without any longitudinal shift, was typically 1.3% from the measured one (91 crystals) and the entropy at 298 K 1.2% (62), with nine in ten within about 6 and 4%, but one soft polar mode was 30% too low."}, "notes": ["The force constants are from frozen waves at 8 distinct wavevectors, on a superlattice that is at least 15 Å across.", "The LO–TO splitting is from Born charges and ε∞ found by perturbation theory with r²SCAN.", "The optical frequencies at Γ are without the shift of the longitudinal modes.", "The sums over the modes are given whether or not the crystal survives to each temperature, and leave out anharmonicity and thermal expansion.", "An instability between the calculated wavevectors could be missed, as could a weak one to a uniform strain.", "The Debye temperature is that of a Debye spectrum with the same mean frequency, and can lie far from the usual one, which rests on the sound waves.", "The dispersion's lines are in the reciprocal axes of the conventional cell, and run from Γ up to the wave that doubles the primitive cell. A point with * is interpolated, which is least sure for the lowest branches, and can make a real mode imaginary. At ζ = 0 the longitudinal modes have their shift for that direction.", "Wavevectors q are in the reciprocal axes of the conventional cell.", "The remaining notes are on the crystal's structure and ground state.", "The gap of a halide in r²SCAN+rVV10 is typically 25 to 35% too narrow, by our tests."], "structure": {"cell": {"a": 7.98, "b": 10.88, "c": 7.514}, "sites": [["Rb", "4c", 0.0733, 0.25, 0.4746], ["Sr", "4a", 0, 0, 0], ["Cl", "4c", 0.4646, 0.25, 0.6088], ["Cl", "8d", 0.1981, 0.5558, 0.6918]], "relaxed_in": "r²SCAN+rVV10", "starting_structure": "a calculated one from the Materials Cloud three-dimensional crystals database, as copied in the data set Massive Atomic Diversity"}, "values": {"has_imaginary_modes": false, "highest_frequency_cm-1": 262, "optical_frequencies_at_gamma_cm-1": [26, 43, 44, 46, 48, 50, 50, 54, 56, 57, 58, 60, 65, 66, 69, 70, 70, 72, 73, 75, 80, 80, 82, 84, 90, 91, 100, 103, 103, 113, 115, 118, 120, 123, 123, 129, 131, 132, 138, 156, 157, 159, 164, 166, 182, 197, 198, 201, 216, 217, 217, 218, 224, 225, 231, 233, 240], "highest_longitudinal_frequency_at_gamma_cm-1": 262, "frequencies_at_zone_boundary_cm-1": {"q = (0, 1/2, 1/2)": [17, 17, 28, 28, 35, 35, 42, 42, 49, 49, 50, 50, 61, 61, 70, 70, 71, 71, 74, 74, 81, 81, 82, 82, 92, 92, 98, 98, 100, 100, 106, 106, 116, 116, 120, 120, 130, 130, 132, 132, 136, 136, 138, 138, 151, 151, 152, 152, 210, 210, 210, 210, 214, 214, 215, 215, 248, 248, 249, 249], "q = (0, 1/2, 0)": [20, 20, 27, 27, 39, 39, 47, 47, 49, 49, 53, 53, 61, 61, 64, 64, 70, 70, 71, 71, 74, 74, 79, 79, 84, 84, 89, 89, 106, 106, 110, 110, 117, 117, 118, 118, 121, 121, 134, 134, 136, 136, 143, 143, 160, 160, 167, 167, 198, 198, 211, 211, 217, 217, 218, 218, 241, 241, 251, 251], "q = (0, 0, 1/2)": [26, 26, 27, 27, 35, 35, 43, 43, 48, 48, 50, 50, 58, 58, 66, 66, 71, 71, 72, 72, 76, 76, 82, 82, 92, 92, 93, 93, 100, 100, 106, 106, 109, 109, 123, 123, 129, 129, 133, 133, 135, 135, 138, 138, 152, 152, 172, 172, 206, 206, 210, 210, 211, 211, 224, 224, 242, 242, 244, 244], "q = (1/2, 1/2, 0)": [26, 26, 26, 26, 41, 41, 41, 41, 51, 51, 51, 51, 62, 62, 62, 62, 75, 75, 75, 75, 86, 86, 86, 86, 92, 92, 92, 92, 100, 100, 100, 100, 120, 120, 120, 120, 131, 131, 131, 131, 137, 137, 137, 137, 147, 147, 147, 147, 210, 210, 210, 210, 214, 214, 214, 214, 251, 251, 251, 251], "q = (1/2, 0, 1/2)": [26, 26, 26, 26, 42, 42, 45, 45, 47, 47, 49, 49, 55, 55, 57, 57, 62, 62, 66, 66, 74, 74, 76, 76, 76, 76, 92, 92, 106, 106, 107, 107, 110, 110, 119, 119, 126, 126, 127, 127, 138, 138, 162, 162, 166, 166, 180, 180, 200, 200, 216, 216, 217, 217, 225, 225, 227, 227, 235, 235], "q = (1/2, 1/2, 1/2)": [28, 28, 28, 28, 40, 40, 40, 40, 43, 43, 43, 43, 59, 59, 59, 59, 66, 66, 66, 66, 77, 77, 77, 77, 97, 97, 97, 97, 102, 102, 102, 102, 120, 120, 120, 120, 124, 124, 124, 124, 141, 141, 141, 141, 171, 171, 171, 171, 208, 208, 208, 208, 217, 217, 217, 217, 240, 240, 240, 240], "q = (1/2, 0, 0)": [32, 32, 32, 32, 38, 38, 44, 44, 45, 45, 51, 51, 58, 58, 66, 66, 69, 69, 73, 73, 77, 77, 82, 82, 92, 92, 94, 94, 102, 102, 103, 103, 107, 107, 124, 124, 129, 129, 134, 134, 134, 134, 141, 141, 148, 148, 170, 170, 206, 206, 210, 210, 211, 211, 224, 224, 243, 243, 248, 248]}, "dispersion_cm-1": {"(ζ, 0, 0)": {"ζ = 0": [0, 0, 0, 26, 43, 44, 46, 48, 50, 51, 54, 56, 57, 58, 60, 65, 66, 69, 71, 72, 73, 75, 75, 80, 80, 82, 84, 90, 91, 100, 103, 103, 113, 115, 118, 123, 123, 129, 131, 132, 138, 138, 156, 157, 159, 165, 166, 183, 197, 198, 201, 216, 217, 218, 224, 225, 231, 233, 240, 259], "ζ = 1/4*": [19, 20, 31, 37, 38, 41, 45, 46, 47, 50, 52, 54, 57, 59, 62, 63, 67, 67, 70, 70, 74, 76, 81, 81, 81, 88, 91, 97, 99, 101, 102, 104, 108, 111, 119, 123, 125, 129, 130, 134, 139, 139, 147, 148, 154, 159, 165, 178, 202, 203, 203, 211, 215, 216, 224, 225, 237, 238, 242, 256], "ζ = 1/2": [32, 32, 32, 32, 38, 38, 44, 44, 45, 45, 51, 51, 58, 58, 66, 66, 69, 69, 73, 73, 77, 77, 82, 82, 92, 92, 94, 94, 102, 102, 103, 103, 107, 107, 124, 124, 129, 129, 134, 134, 134, 134, 141, 141, 148, 148, 170, 170, 206, 206, 210, 210, 211, 211, 224, 224, 243, 243, 248, 248]}, "(0, ζ, 0)": {"ζ = 0": [0, 0, 0, 26, 43, 46, 48, 48, 50, 50, 54, 56, 57, 60, 63, 65, 66, 69, 70, 71, 72, 73, 75, 80, 80, 84, 90, 90, 91, 100, 103, 113, 114, 115, 118, 120, 123, 123, 129, 131, 132, 138, 157, 159, 163, 164, 166, 182, 197, 198, 201, 216, 217, 217, 218, 224, 231, 233, 240, 262], "ζ = 1/4*": [11, 14, 26, 27, 39, 40, 43, 47, 49, 55, 55, 55, 57, 63, 64, 64, 68, 69, 70, 72, 73, 74, 76, 80, 80, 83, 85, 91, 100, 101, 107, 112, 112, 115, 118, 120, 123, 123, 130, 132, 133, 137, 151, 158, 159, 162, 164, 174, 197, 198, 204, 217, 217, 217, 218, 218, 237, 239, 241, 259], "ζ = 1/2": [20, 20, 27, 27, 39, 39, 47, 47, 49, 49, 53, 53, 61, 61, 64, 64, 70, 70, 71, 71, 74, 74, 79, 79, 84, 84, 89, 89, 106, 106, 110, 110, 117, 117, 118, 118, 121, 121, 134, 134, 136, 136, 143, 143, 160, 160, 167, 167, 198, 198, 211, 211, 217, 217, 218, 218, 241, 241, 251, 251]}, "(0, 0, ζ)": {"ζ = 0": [0, 0, 0, 26, 43, 44, 46, 48, 50, 50, 54, 56, 57, 58, 60, 65, 69, 70, 71, 71, 72, 74, 75, 80, 80, 82, 84, 90, 98, 100, 103, 103, 113, 118, 120, 121, 123, 125, 129, 131, 132, 138, 156, 157, 164, 165, 171, 182, 197, 198, 201, 216, 217, 217, 224, 225, 231, 233, 240, 254], "ζ = 1/4*": [15, 21, 28, 32, 36, 40, 41, 46, 47, 51, 52, 53, 55, 58, 62, 65, 67, 67, 72, 75, 75, 78, 82, 82, 83, 84, 88, 92, 101, 102, 102, 102, 109, 119, 120, 121, 123, 128, 128, 133, 135, 137, 147, 149, 156, 162, 171, 177, 202, 203, 203, 211, 214, 215, 224, 225, 236, 237, 242, 252], "ζ = 1/2": [26, 26, 27, 27, 35, 35, 43, 43, 48, 48, 50, 50, 58, 58, 66, 66, 71, 71, 72, 72, 76, 76, 82, 82, 92, 92, 93, 93, 100, 100, 106, 106, 109, 109, 123, 123, 129, 129, 133, 133, 135, 135, 138, 138, 152, 152, 172, 172, 206, 206, 210, 210, 211, 211, 224, 224, 242, 242, 244, 244]}}, "density_of_states": {"bin_width_cm-1": 20, "percent_of_modes": [1, 9, 12, 15, 10, 9, 13, 5, 4, 0, 11, 3, 5, 0]}, "mean_frequency_cm-1": 116, "mean_frequency_by_element_cm-1": {"Rb": 66, "Sr": 123, "Cl": 130}, "debye_temperature_of_the_mean_frequency_K": 222, "widest_gap_cm-1": 14, "branch_groups": [{"branches": 48, "range_cm-1": [0, 183], "kinetic_energy_percent": {"Cl": 54, "Rb": 25, "Sr": 21}}, {"branches": 12, "range_cm-1": [197, 262], "kinetic_energy_percent": {"Cl": 83, "Sr": 17}}], "zero_point_energy_meV_per_atom": 21.5, "vibrational_free_energy_meV_per_atom": {"50 K": 20, "100 K": 12, "200 K": -17, "298 K": -57, "600 K": -226, "1000 K": -510}, "vibrational_entropy_J_per_K_mol_atoms": {"50 K": 8.8, "100 K": 19.9, "200 K": 34.9, "298 K": 44.4, "600 K": 61.5, "1000 K": 74.2}, "isochoric_heat_capacity_J_per_K_mol_atoms": {"50 K": 12.4, "100 K": 19.4, "200 K": 23.2, "298 K": 24.1, "600 K": 24.7, "1000 K": 24.9}, "isochoric_specific_heat_at_298_K_J_per_g_K": 0.432, "mean_on_site_force_constant_N_per_m": {"Rb": 27, "Sr": 98, "Cl": 44}, "rms_displacement_along_one_axis_at_298_K_Å": {"Rb": 0.199, "Sr": 0.139, "Cl": 0.198}, "rms_displacement_along_one_axis_at_0_K_Å": {"Rb": 0.062, "Sr": 0.048, "Cl": 0.072}, "rms_displacement_by_axis_at_298_K_Å": {"Rb": {"a": 0.175, "b": 0.213, "c": 0.206}, "Sr": {"a": 0.129, "b": 0.143, "c": 0.146}, "Cl": {"a": 0.187, "b": 0.206, "c": 0.201}}}, "ground_state": {"method": "r²SCAN+rVV10", "program": "dft", "energy_above_hull_meV_per_atom": 33, "magnetic_order": "none"}, "notes_on_the_results": {"notes": ["The zone's boundary is listed only where a wave doubles the cell. The softest mode there has 49% of its kinetic energy on Cl, 38% on Rb and 13% on Sr. Cl moves furthest."]}, "run_times": {"this_property": ["r²SCAN+rVV10 single point (20 atoms, 32 k-points): 29 s on 4 vCPUs (AMD EPYC).", "r²SCAN+rVV10 single point, 80 runs: from 10 s (20 atoms, 32 k-points) to 44 s (40 atoms, 16 k-points) on 16 vCPUs, summing to 33 min.", "r²SCAN DFPT permittivity and Born charges with their ground state (20 atoms, 3×3×3 k-mesh, further k-points of its own for the field's response): 17 s on 16 vCPUs (AMD EPYC).", "phonopy, phonon spectrum and thermal properties from given force constants (20 atoms): 3 s on 4 vCPUs (AMD EPYC).", "phonopy, phonon density of states from given force constants (20 atoms): 2 s on 4 vCPUs (AMD EPYC).", "phonopy, phonon dispersion from given force constants (20 atoms): 2 s on 4 vCPUs (AMD EPYC).", "Together these used 8.8 vCPU-hours."]}}